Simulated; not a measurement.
{"formula": "RbSnH", "space_group": "P2_1/m", "property": "one free layer's structure and bands, and the energy to peel it off the crystal", "method": {"name": "r²SCAN+rVV10, with HSE06 for the gap that is marked so", "program": "dft", "known_error": "In our tests its exfoliation energies lay within the wide scatter of measurements for three crystals and 35% under the one measurement for a fourth, the gaps of 11 monolayers were on average a fifth narrower than tunnelling spectra give on a substrate (which itself narrows them), and the ionisation energies of three dichalcogenides were within 0.15 eV of the usual values on a substrate, so that with the narrow gaps their affinities came out 0.4 to 0.6 eV too large, while wide-gap BN's ionisation energy was 1.5 eV too small. Those tests were all without HSE06."}, "notes": ["Energies are for each Å² that the layer has in the crystal.", "X lies along the layer's a, and Y along its b.", "The layer's other figures leave out spin–orbit coupling.", "The layer was relaxed with about 14 Å of vacuum between its images, keeping its symmetry, and wasn't tested for distortions or unstable vibrations. Its cell is converged to about 0.3% by its stress, with any steps made between relaxations in fixed cells.", "The space group and the ground state are the bulk crystal's, as are the sizes of the errors in the later notes, though their warnings about the method hold for the layer too."], "caution": "Some of these results are doubtful; see the notes after them.", "structure": {"free_layer": {"layer_group_in_its_standard_setting": "p2_1/m11", "cell": {"a": 4.655, "b": 5.322, "gamma": 90.0}, "columns": ["element", "x", "y", "height_Å"], "atoms": [["Rb", 0.25, 0.9825, -2.054], ["Rb", 0.75, 0.0175, 2.054], ["Sn", 0.75, 0.4839, -0.93], ["Sn", 0.25, 0.5161, 0.93], ["H", 0.75, 0.1451, -0.773], ["H", 0.25, 0.8549, 0.773]], "relaxed_in": "r²SCAN+rVV10"}, "bulk_crystal": {"cell": {"a": 5.574, "b": 4.652, "c": 7.41, "beta": 111.82}, "sites": [["Rb", "2e", 0.1607, 0.25, 0.29], ["Sn", "2e", 0.4175, 0.25, 0.8652], ["H", "2e", 0.1045, 0.25, 0.8854]], "relaxed_in": "r²SCAN+rVV10", "starting_structure": "a calculated one from the Alexandria database"}}, "values": {"exfoliation_energy_meV_per_Å2": 20.9, "exfoliation_energy_meV_per_atom": 90, "layer_band_gap_eV": 0.8, "layer_gap_is_direct": false, "layer_least_direct_gap_eV": 1.22, "layer_valence_top_at": "Y", "layer_conduction_bottom_at": "Γ", "layer_band_gap_hse06_eV": 0.99, "layer_band_gap_with_spin_orbit_eV": 0.77, "layer_ionisation_energy_eV": 2.45, "layer_electron_affinity_eV": 1.64, "layer_magnetic_order": "none", "layer_thickness_between_outermost_nuclei_Å": 4.11, "layer_strain_when_freed_percent": {"least": -4.5, "greatest": 0.1}, "layer_spacing_in_the_crystal_Å": 6.88, "shortest_contact_between_layers_Å": 3.96}, "ground_state": {"method": "r²SCAN+rVV10", "program": "dft", "energy_above_hull_meV_per_atom": 0, "magnetic_order": "none"}, "notes_on_the_results": {"notes": ["Where the edges lie is less sure than the gap, since other valleys may come close.", "In HSE06, by the DFT code, at the same positions and without spin–orbit coupling, the layer's gap is 0.99 eV, indirect by 0.43 eV. The crystal's gap in HSE06 is 1.00 eV.", "In the DFT code's r²SCAN+rVV10, the layer's gap is 0.77 eV with spin–orbit coupling and 0.80 eV without.", "The shortest contact between the crystal's layers is Rb–Sn, which may be partly a chemical bond, unlike those in the van der Waals crystals of our tests.", "The remaining notes are on the crystal's structure and ground state.", "At its size, the gap in r²SCAN+rVV10 is typically 20 to 40% too narrow, by our tests, and can be under half the real one."]}, "run_times": {"this_property": ["r²SCAN+rVV10 single point, 5 runs (6 atoms): from 8 s (24 k-points, cell with vacuum) to 16 s (42 k-points, cell with vacuum) on 4 vCPUs (Intel Xeon), summing to 65 s.", "r²SCAN+rVV10 single point (6 atoms, 252 k-points): 10 s on 16 vCPUs (AMD EPYC).", "r²SCAN+rVV10 relaxation in a fixed cell, 7 runs (6 atoms, 42 k-points, cell with vacuum): from 6 s to 14 s (both of those: 4 steps) on 16 vCPUs, summing to 61 s.", "r²SCAN+rVV10 single point with band energies, 2 runs (6 atoms, 42 k-points, bands at 91 k-points, cell with vacuum): 8 s each on 16 vCPUs (AMD EPYC).", "r²SCAN+rVV10 single point with band energies, 2 runs (6 atoms, 42 k-points, cell with vacuum): 12 s (bands at 21 k-points) and 17 s (bands at 22 k-points) on 4 vCPUs (Intel Xeon).", "HSE06 single point (6 atoms, 36 k-points): 13 s on 32 vCPUs (AMD EPYC).", "HSE06 single point with band energies (6 atoms, 90 k-points, bands at 6 k-points): 12 s on 16 vCPUs (AMD EPYC).", "r²SCAN+rVV10+SOC single point with band energies (6 atoms, 24 k-points, bands at 14 k-points, cell with vacuum): 7 s on 16 vCPUs (AMD EPYC).", "Together these used 41 vCPU-minutes."]}}